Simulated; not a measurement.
{"formula": "Mn3Sb5O9I3", "space_group": "P-1", "property": "Bader charges", "method": {"name": "r²SCAN+U+rVV10 (U = 1.7 eV on Mn), with Bader's analysis of the density", "program": "our DFT code", "known_error": "In our tests on over 100 crystals, our DFT code's and VASP's mean charges of an element differed by 0.01 e in the median, and by about 0.3 e at most, in perchlorates, where our DFT code's match a calculation with all the electrons."}, "notes": ["Sites are numbered by element in the order of the structure's list, and are given only where an element's atoms differ by 0.05 e or more.", "A Bader charge is not an oxidation state: in a salt it's usually smaller, and in an alloy it also counts how the atoms share the space.", "Our own script averages the atoms' charges, and gives any maximum of the density on a bond between two like atoms of a non-metal or metalloid to those atoms.", "The values leave out spin–orbit coupling.", "The remaining notes are on the crystal's structure and ground state.", "In our tests on oxides, the gap in r²SCAN with a U missed measured ones by 0.5 eV on average, and was about as often too wide as too narrow.", "r²SCAN+U+rVV10 can choose the wrong magnetic order, or give one to a crystal that really has none."], "structure": {"cell": {"a": 8.167, "b": 8.793, "c": 12.284, "alpha": 77.63, "beta": 84.8, "gamma": 69.67}, "sites": [["Mn", "2i", 0.0212, 0.4716, 0.1297], ["Mn", "2i", 0.2931, 0.5105, 0.6451], ["Mn", "2i", 0.3914, 0.4058, 0.9347], ["Sb", "2i", 0.1214, 0.3127, 0.4985], ["Sb", "2i", 0.1833, 0.7765, 0.98], ["Sb", "2i", 0.215, 0.1686, 0.7991], ["Sb", "2i", 0.2409, 0.6644, 0.2584], ["Sb", "2i", 0.4709, 0.2818, 0.2476], ["O", "2i", 0.0257, 0.7601, 0.135], ["O", "2i", 0.0808, 0.2668, 0.6593], ["O", "2i", 0.1387, 0.5328, 0.5132], ["O", "2i", 0.1465, 0.565, 0.9804], ["O", "2i", 0.2188, 0.4469, 0.2357], ["O", "2i", 0.2308, 0.3869, 0.8043], ["O", "2i", 0.351, 0.7021, 0.1056], ["O", "2i", 0.4371, 0.6476, 0.9045], ["O", "2i", 0.4926, 0.4758, 0.2954], ["I", "2i", 0.0932, 0.8378, 0.6813], ["I", "2i", 0.2846, 0.1302, 0.0807], ["I", "2i", 0.4821, 0.8055, 0.4251]], "relaxed_in": "r²SCAN+U+rVV10 (U = 1.7 eV on Mn)", "starting_structure": "a calculated one from the Materials Project"}, "values": {"mean_charges_e": {"Mn": 1.49, "Sb": 1.88, "O": -1.33, "I": -0.62}, "charges_of_unlike_sites_e": {"Mn1": 1.51, "Mn2": 1.43, "Mn3": 1.52, "Sb1": 1.84, "Sb2": 1.9, "Sb3": 1.84, "Sb4": 1.97, "Sb5": 1.82, "O1": -1.33, "O2": -1.31, "O3": -1.31, "O4": -1.37, "O5": -1.31, "O6": -1.37, "O7": -1.31, "O8": -1.34, "O9": -1.34}, "mean_basin_volumes_Å3": {"Mn": 11.6, "Sb": 21.5, "O": 13.8, "I": 46.0}}, "ground_state": {"method": "r²SCAN+U+rVV10", "program": "our DFT code", "energy_above_hull_meV_per_atom": 0, "magnetic_order": "antiferromagnetic"}, "run_times": {"this_property": ["Our DFT code, r²SCAN+U+rVV10 single point with Bader charges (40 atoms, 64 k-points, spin-polarised): 11 min on 16 vCPUs (AMD EPYC)."]}}